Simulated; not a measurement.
{"material": "GaN with Zn on 8.33% of the cation sites and Zr on 8.33% of the cation sites, as a (0001) film at 0% biaxial strain", "series": ["GaN with 4 X on cation sites and 4 Zr on cation sites, in a cell of 48 formula units, as a film at 0% strain: the element X changes", "GaN with 4 Zn on cation sites and 4 X on cation sites, in a cell of 48 formula units, as a film at 0% strain: the element X changes", "GaN with n Zn on cation sites and n Zr on cation sites, in a cell of 48 formula units, as a film at 0% strain: the number n changes", "GaN with 4 Zn on cation sites and 4 Zr on cation sites, in a cell of 48 formula units, as a film: the strain changes"], "method": "Plane-wave PAW DFT in our DFT code, with static nuclei, in a neutral periodic cell of 48 formula units, Ga40Zn4Zr4N48. Structures were searched with the learned potential PET-MAD, which also proposed the steps, and relaxed on r²SCAN+rVV10's forces at the k-point (¼, ¼, ¼). Values in r²SCAN, PBEsol and LDA are each relaxed again in that functional, on its own lattice, and HSE06's are single points on the r²SCAN+rVV10 structures. Energies, gaps and charges are taken on four k-points that include Γ, after a search for lower electronic states, which also tries spin in the main method, and in the others if the gap is narrow. A gap is between the last filled and the first empty level there, a defect's included. The smooth cutoff is centred at 570 eV, or 510 eV in HSE06. The film is a bulk cell with no surfaces, whose plane is held at this strain from the same composition's stress-free wurtzite phase (positive is tensile). Its height is free. The cations are in one fixed quasi-random arrangement. Coordinations are Hoppe's effective ones, with their weighted bond lengths. The dopants' and vacancies' sites aren't searched again in the reversed state, so it can differ in energy. Uniform reversal is a climbing elastic band on which the columns of atoms along c are held in step. The atoms are otherwise free. A barrier is its top over the starting state. That top wasn't tested for a second unstable direction, so a lower way may lie beside it. The polarisation is half the charge that a reversal moves along c, by Berry phases. Those phases, and the images' and the reversed state's energies, are at (¼, ¼, ¼). The steepest slope is the field along c at which the band's own path would run downhill throughout. Nothing is relaxed in a field, so it only estimates the intrinsic coercive field. Real films switch by nuclei and moving walls, at lower fields. The free path holds no atoms, and its barrier depends on the cell's size. It was searched with PET-MAD, on which its way between the saddles rests. The other methods have only the saddle that is highest in the main one.", "known_errors": ["The checks against measurements give mean differences, for r²SCAN+rVV10 unless another method is named. Our marks were set beforehand. A value's is in brackets, and changes between compositions or stresses have to be within 50% of their size, with 80% going the right way.", "The polarisation, against the remanent one of AlScN, AlBN, AlYN, AlGdN, GaScN and ZnMgO films: 7% off on 15 values (mark 10%); the changes are 37% off; 6 of 6 go the right way. This met our marks.", "The steepest slope of a uniform reversal's energy against its polarisation, in stress-free cells, against alloy films' coercive fields: 4.0 times as large on 9 values (mark 50%). This missed our marks. In clamped AlScN it's 6 times. Films switch by nuclei and moving walls.", "That slope's relative changes, against those of coercive fields: the changes are 39% off; 12 of 14 go the right way. This met our marks.", "Barriers have no measured values. Other dopants weren't checked, nor the effects of vacancies.", "VASP's r²SCAN+rVV10 differs by 1% on 6 barriers (of 228 meV per formula unit on average).", "In undoped crystals, on 24 barriers (of 409 meV per formula unit on average), the differences from the RPA are 3% for r²SCAN+rVV10, 4% for r²SCAN, 8% for PBEsol, 4% for LDA and 2% for HSE06.", "The free path is searched twice, the second time harder, and the lower sound one is kept. ", "Our DFT code warns that the Berry phases' mesh is coarse, but 2×2×4 k-points changed 7 polarisations by 0.2% at most.", "Another quasi-random arrangement of the dopants changed 12 uniform barriers by 4% on average, and 19 meV per formula unit at most."], "starting_state": {"r²SCAN+rVV10": {"a_A": 3.224, "c_A": 5.194, "c_over_a": 1.611, "mean_u": 0.38, "least_and_most_buckling_of_a_column_A": [0.47, 0.67], "volume_per_cation_site_A3": 23.37, "by_element": {"Ga": {"coordination": 4.0, "bond_A": 1.948, "bader_charge_e": 1.66}, "Zn": {"coordination": 4.0, "bond_A": 2.034, "bader_charge_e": 1.11}, "Zr": {"coordination": 4.0, "bond_A": 2.058, "bader_charge_e": 2.3}, "N": {"coordination": 3.9, "bond_A": 1.963, "bader_charge_e": -1.67}}, "mean_stress_in_the_plane_GPa": 0.0}, "gap_eV": {"r²SCAN+rVV10": 2.05, "HSE06": 2.92}}, "uniform_reversal": {"by the layered hexagonal structure": {"motion": "Each buckled layer flattens, and buckles the other way.", "barrier_meV_per_formula_unit": {"r²SCAN+rVV10": 446.8, "r²SCAN": 441.7, "PBEsol": 423.5, "LDA": 445.3, "HSE06": 447.8}, "polarisation_uC_per_cm2": {"r²SCAN+rVV10": 126.7, "r²SCAN": 126.3, "PBEsol": 126.6, "LDA": 128.9}, "steepest_slope_as_a_field_there_and_back_MV_per_cm": {"r²SCAN+rVV10": [36.9, 36.7], "r²SCAN": [36.5, 36.2], "PBEsol": [34.9, 34.7], "LDA": [37.1, 36.8]}, "reversed_state's_energy_meV_per_formula_unit": {"r²SCAN+rVV10": 0.3, "r²SCAN": 0.5, "PBEsol": -0.1, "LDA": -0.5}, "r²SCAN+rVV10": {"anions'_mean_travel_against_the_cations_A": 1.241, "effective_charge_of_an_anion_over_that_travel_e": -2.98, "images": {"charge_switched_uC_per_cm2": [0.0, 2.3, 8.4, 22.5, 46.0, 81.1, 126.4, 170.9, 204.6, 228.9, 244.0, 251.0, 253.5], "energy_meV_per_formula_unit": [0.0, 2.9, 17.0, 67.5, 187.5, 356.9, 446.9, 360.5, 201.2, 76.0, 19.6, 3.3, 0.3], "largest_force_left_eV_per_A": 0.03}}, "top": {"r²SCAN+rVV10": {"a_A": 3.224, "c_A": 5.02, "c_over_a": 1.557, "mean_u": 0.4991, "least_and_most_buckling_of_a_column_A": [0.0, 0.03], "volume_per_cation_site_A3": 22.59, "by_element": {"Ga": {"coordination": 3.1, "bond_A": 1.859, "bader_charge_e": 1.69}, "Zn": {"coordination": 3.0, "bond_A": 1.915, "bader_charge_e": 1.11}, "Zr": {"coordination": 3.9, "bond_A": 2.03, "bader_charge_e": 2.32}, "N": {"coordination": 3.1, "bond_A": 1.874, "bader_charge_e": -1.7}}, "mean_stress_in_the_plane_GPa": -17.2}, "gap_eV": {"r²SCAN+rVV10": 1.94, "HSE06": 2.75}}}}, "lowest_free_path_found": {"search": "PET-MAD relaxed 10 paths, towards 1 reversed state. The one that was kept, by its r²SCAN+rVV10 top, began as the route by the layered hexagonal structure, taken by single columns. It has 17 high summits in PET-MAD, of which r²SCAN+rVV10 refined 2.", "barrier_meV_per_formula_unit": {"r²SCAN+rVV10": 103.4, "r²SCAN": 97.5, "PBEsol": 96.5, "LDA": 103.5, "HSE06": 94.7}, "r²SCAN+rVV10": {"barrier_eV_per_cell": 4.96, "barrier_over_the_lowest_uniform_one": 0.23, "columns_at_the_top": {"under a fifth of the way": 13, "on their way": 2, "over four fifths of the way": 9}}, "top": {"r²SCAN+rVV10": {"a_A": 3.224, "c_A": 5.288, "c_over_a": 1.641, "mean_u": 0.4791, "least_and_most_buckling_of_a_column_A": [-0.73, 0.7], "volume_per_cation_site_A3": 23.8, "by_element": {"Ga": {"coordination": 3.9, "bond_A": 1.941, "bader_charge_e": 1.66}, "Zn": {"coordination": 3.7, "bond_A": 2.007, "bader_charge_e": 1.1}, "Zr": {"coordination": 4.1, "bond_A": 2.064, "bader_charge_e": 2.31}, "N": {"coordination": 3.9, "bond_A": 1.954, "bader_charge_e": -1.67}}, "mean_stress_in_the_plane_GPa": -1.5}, "gap_eV": {"r²SCAN+rVV10": 1.91, "HSE06": 2.76}}}, "changes": {"from": "GaN with Zn on 8.33% of the cation sites and Zr on 8.33% of the cation sites, stress-free", "the barrier to uniform reversal by the layered hexagonal structure, in meV per formula unit": {"r²SCAN+rVV10": 84.6, "r²SCAN": 73.5, "PBEsol": 81.3, "LDA": 89.5, "HSE06": 86.0, "methods_agree_on_the_sign": "yes"}, "the barrier on the lowest free path found, in meV per formula unit": {"r²SCAN+rVV10": -3.7, "r²SCAN": -3.5, "PBEsol": -4.1, "LDA": -4.2, "HSE06": -2.8, "methods_agree_on_the_sign": "yes"}, "the polarisation that reverses by the layered hexagonal structure, in μC/cm²": {"r²SCAN+rVV10": 0.1, "r²SCAN": 0.1, "PBEsol": 0.2, "LDA": 0.1, "methods_agree_on_the_sign": "too close to tell"}}, "r²SCAN+rVV10_structure_at_the_top_by_the_layered_hexagonal_structure": {"cell_A": [[9.671, 0.0, 0.0], [0.0, 11.167, 0.0], [0.0, 0.0, 10.04]], "fractional_positions": {"Ga": "0.0056 0.9987 0.9683; 0.1695 0.2461 0.9656; 0.0016 0.1629 0.2156; 0.1677 0.4113 0.2124; 0.9931 0.9981 0.4728; 0.1607 0.2451 0.4746; 0.9994 0.1654 0.7242; 0.1657 0.4125 0.7272; 0.0020 0.5008 0.9604; 0.1691 0.7545 0.9460; 0.0049 0.6728 0.2142; 0.1670 0.9247 0.2400; 0.9966 0.5009 0.4799; 0.1648 0.7528 0.4927; 0.9998 0.6671 0.7251; 0.1664 0.9224 0.7031; 0.3318 0.0007 0.9666; 0.4956 0.2491 0.9520; 0.3325 0.1679 0.2366; 0.4959 0.4035 0.2125; 0.5071 0.2451 0.4873; 0.3326 0.1636 0.7046; 0.3342 0.4993 0.9595; 0.4980 0.7516 0.9474; 0.4974 0.9313 0.2215; 0.5016 0.7551 0.4924; 0.5007 0.9220 0.7199; 0.8344 0.2501 0.9612; 0.6628 0.1603 0.1992; 0.6702 0.9990 0.4745; 0.8308 0.2461 0.4780; 0.6669 0.1625 0.7383; 0.8348 0.4155 0.7214; 0.6651 0.4998 0.9527; 0.8353 0.7499 0.9616; 0.8349 0.9228 0.2000; 0.6696 0.4989 0.4883; 0.8352 0.7520 0.4797; 0.6698 0.6690 0.7212; 0.8326 0.9194 0.7399", "Zn": "0.3355 0.0010 0.4727; 0.5001 0.4140 0.7283; 0.3329 0.6671 0.7215; 0.6634 0.9984 0.9674", "Zr": "0.3280 0.6691 0.2165; 0.3346 0.4955 0.4850; 0.8358 0.4133 0.2195; 0.6664 0.6725 0.2207", "N": "0.0008 0.0012 0.2181; 0.1634 0.2483 0.2217; 0.9955 0.1638 0.4744; 0.1529 0.4104 0.4717; 0.9983 0.0005 0.7224; 0.1657 0.2478 0.7179; 0.0006 0.1669 0.9650; 0.1682 0.4153 0.9662; 0.0136 0.5087 0.2144; 0.1588 0.7621 0.2231; 0.9991 0.6653 0.4789; 0.1610 0.9178 0.4733; 0.9994 0.4986 0.7255; 0.1636 0.7540 0.7154; 0.0037 0.6666 0.9597; 0.1677 0.9157 0.9695; 0.3295 0.0051 0.2077; 0.5003 0.2418 0.2179; 0.3332 0.1740 0.4713; 0.5138 0.4098 0.4619; 0.3315 0.0002 0.7314; 0.5005 0.2440 0.7210; 0.3331 0.1671 0.9696; 0.4989 0.4173 0.9763; 0.3332 0.4873 0.2364; 0.4970 0.7681 0.2193; 0.3341 0.6760 0.4502; 0.5043 0.9172 0.4814; 0.3283 0.4976 0.7023; 0.5051 0.7506 0.7202; 0.3321 0.6646 0.9862; 0.4951 0.9142 0.9593; 0.6689 0.9990 0.2330; 0.8324 0.2374 0.2121; 0.6698 0.1645 0.4721; 0.8336 0.4150 0.4554; 0.6706 0.9997 0.7083; 0.8330 0.2518 0.7269; 0.6662 0.1715 0.9647; 0.8339 0.4190 0.9853; 0.6539 0.4942 0.2173; 0.8448 0.7571 0.2135; 0.6674 0.6653 0.4577; 0.8331 0.9131 0.4681; 0.6728 0.5032 0.7234; 0.8336 0.7513 0.7274; 0.6651 0.6665 0.9835; 0.8381 0.9157 0.9711"}}, "run_times": ["one route's r²SCAN+rVV10 relaxations and elastic bands in our DFT code, with starts and steps from PET-MAD (96 atoms): 948 s on 8 vCPUs (AMD EPYC 9755).", "a search for paths with PET-MAD, and its r²SCAN+rVV10 saddles in our DFT code, 2 runs (96 atoms): 2,010 to 4,322 s each on 16 vCPUs (Intel Xeon 6975P-C).", "r²SCAN+rVV10 single points in our DFT code, with a search for lower electronic states and Bader charges (96 atoms): 605 s on 8 vCPUs (AMD EPYC 9755).", "the phases, bands and saddle relaxed again in r²SCAN, in our DFT code, with steps from PET-MAD (96 atoms): 610 s on 8 vCPUs (AMD EPYC 9755).", "r²SCAN single points in our DFT code, with a search for lower electronic states (96 atoms): 269 s on 8 vCPUs (AMD EPYC 9755).", "the phases, bands and saddle relaxed again in PBEsol, in our DFT code, with steps from PET-MAD (96 atoms): 350 s on 8 vCPUs (AMD EPYC 9755).", "PBEsol single points in our DFT code, with a search for lower electronic states (96 atoms): 66 s on 8 vCPUs (AMD EPYC 9755).", "the phases, bands and saddle relaxed again in LDA, in our DFT code, with steps from PET-MAD (96 atoms): 437 s on 8 vCPUs (AMD EPYC 9755).", "LDA single points in our DFT code, with a search for lower electronic states (96 atoms): 58 s on 8 vCPUs (AMD EPYC 9755).", "HSE06 single points in our DFT code, with a search for lower electronic states (96 atoms): 31 s on one H100.", "r²SCAN+rVV10 single points in our DFT code, with a search for lower electronic states and Berry phases (96 atoms): 712 s on 8 vCPUs (AMD EPYC 9755).", "r²SCAN single points in our DFT code, with a search for lower electronic states and Berry phases (96 atoms): 590 s on 8 vCPUs (AMD EPYC 9755).", "PBEsol single points in our DFT code, with a search for lower electronic states and Berry phases (96 atoms): 144 s on 8 vCPUs (AMD EPYC 9755).", "LDA single points in our DFT code, with a search for lower electronic states and Berry phases (96 atoms): 165 s on 8 vCPUs (AMD EPYC 9755)."]}